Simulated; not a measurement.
{"material": "amorphous SiO₂/largely crystalline HfO₂ with an oxide layer of 50% Ag and 50% V", "family": "dipole layers between amorphous silica and largely crystalline hafnia", "design": {"dopant": "Ag", "codopant": "V", "share": 50}, "added_cations_1e14_per_cm2": {"Ag": 3.63, "V": 3.63}, "method": "Learned potentials made this structure. NEP89 quenched the two films, and PET-MAD relaxed them, and then, with every mass set to 25 u, melted the middle of the stack at 5000 K, held it at 3200 K for 4.5 ps, cooled it to 1400 K in 9 ps and then to 100 K, and relaxed it. r²SCAN at 500 eV (PAW, Γ point, dipole correction) then relaxed it for up to 12 steps, towards 0.12 eV/Å. Atoms tagged 0 stayed where the potentials put them, and those tagged 2 moved as one body. The undoped stacks' and crystalline oxides' values were calculated beforehand in the DFT code, with the same PAW files. A threshold shift is the vacuum step of a blank, which is the same stack with a layer of HfO₂, less this stack's.", "check_against_measurements": "This method missed its check: for six elements, differences between mean shifts were 0.32 V off, where 0.25 was allowed and predicting no change gives 0.44. That supports a large change's direction, and not its size. The other quantities are unchecked. No measured shift was compared for Ag. No measured shift was compared for V.", "limits": "There is no silicon channel, gate metal or fixed charge, and the layer was put at the interface by hand. The potentials have no explicit long-range electrostatics. PET-MAD's energies favour large dipoles more than r²SCAN's do, so it probably exaggerates differences between layers. The slab's free faces can set its gap. The melt's height is fixed by an assumed volume for each oxide, which the added thickness mostly repeats.", "note": "This is one small glass. Its step scatters from glass to glass by 0.6 to 1.2 V, depending on the layer, so only the mean of many is a prediction. A state's shares are as the DFT code divides it among the atoms, and another division would give other shares.", "zero_of_the_shifts": "The blank only adds HfO₂ to HfO₂, which should shift nothing, yet its vacuum step lies 0.26 ± 0.05 V from that of the stack with no layer, for an unknown cause. So the zero of these shifts is unsure by about that much, and those from the blank were mostly more negative than the measured ones.", "threshold_shift_of_all_cells_V": {"mean": -0.588, "standard_error": 0.077, "cells": 123, "mean_from_the_stack_with_no_layer": -0.32}, "r2SCAN": {"vacuum_step_hafnia_less_silica_eV": -1.45, "slab_gap_eV": 1.466, "highest_filled_state_shares": {"O": 0.4, "Si": 0.01, "Hf": 0.01, "Ag": 0.56, "V": 0.02}, "lowest_empty_state_shares": {"O": 0.24, "Si": 0.0, "Hf": 0.04, "Ag": 0.02, "V": 0.7}, "threshold_shift_V": -0.109, "largest_force_left_eV_per_angstrom": 0.087, "dopants": {"Ag": {"effective_coordination_number": 3.24, "oxygen_bond_angstrom": 2.265, "share_of_its_oxygens_on_Si": 0.08, "share_of_its_oxygens_on_Hf": 0.62}, "V": {"effective_coordination_number": 3.87, "oxygen_bond_angstrom": 1.726, "share_of_its_oxygens_on_Si": 0.13, "share_of_its_oxygens_on_Hf": 0.6}}, "Si_O_Si_bridges": 46, "oxygens_on_one_Si": 4, "O_O_bonds": 0}, "structure_from_the_learned_potentials": {"cell_angstrom": [10.5, 10.5, 29.0], "elements": "O O Si O O O O Si Si O O Si O O O Si O O Si Si Si O O Si O O O Si O O Si Si O O O O O Si Si O O O Si Si O O Si O O Si O O O O O O O O O Si O Si Si O O O O Si Si O O Si O Hf O Hf O Hf Hf O O Hf Hf O O O O Hf O O O O O O O Hf O Hf O Hf O Hf O O Hf O O Hf O O O Hf O Hf O O O O O Hf O O O Hf O O O O Hf Hf O Hf Hf Hf O O O Hf O O O O O Hf O O Ag O O V V V O O Ag Ag O O O Ag O O V O", "tags": "01110100010100111001001000001100110001001010111011101010000110101111011111221112112122221122211211111212211122222222111112111212122112122221122211111111111111111111", "positions_angstrom": [[2.293, 9.936, 7.058], [7.715, 0.493, 9.94], [5.332, 7.568, 11.972], [3.196, 4.983, 10.841], [10.026, 10.475, 7.263], [9.584, 7.249, 12.002], [7.614, 9.796, 5.954], [3.198, 8.731, 6.463], [0.568, 2.601, 8.531], [4.324, 1.16, 12.449], [9.346, 1.275, 5.166], [4.398, 10.301, 13.35], [1.461, 1.271, 8.538], [9.196, 4.045, 5.297], [6.152, 3.431, 12.721], [6.436, 6.109, 9.653], [1.036, 8.768, 11.628], [6.15, 9.936, 8.11], [1.002, 10.329, 7.957], [7.197, 3.882, 11.606], [3.392, 6.002, 7.34], [3.493, 7.612, 7.616], [8.204, 5.048, 12.155], [0.441, 7.893, 5.663], [5.853, 1.203, 6.148], [0.282, 7.858, 7.305], [1.754, 5.787, 7.406], [6.083, 5.442, 6.605], [7.878, 6.715, 10.122], [4.92, 0.299, 10.164], [0.398, 6.431, 8.115], [9.341, 2.633, 6.087], [6.436, 4.58, 10.292], [3.69, 2.591, 10.124], [2.081, 8.043, 5.391], [0.166, 2.857, 6.989], [4.703, 9.292, 5.982], [3.083, 3.996, 9.585], [6.062, 10.117, 6.493], [10.09, 9.16, 5.082], [1.515, 7.541, 18.81], [6.029, 2.026, 8.609], [2.982, 5.609, 12.304], [9.2, 10.286, 5.858], [0.816, 9.504, 9.318], [1.512, 3.749, 9.181], [0.937, 10.154, 10.8], [9.614, 5.577, 7.519], [6.096, 1.918, 17.062], [3.776, 1.179, 10.914], [9.7, 2.377, 9.354], [6.267, 6.156, 8.048], [4.209, 6.617, 12.644], [4.55, 5.86, 6.138], [2.306, 0.49, 10.996], [10.116, 6.56, 5.151], [7.469, 5.895, 5.832], [5.995, 3.833, 6.609], [8.076, 2.392, 7.066], [6.227, 0.555, 9.268], [4.9, 9.07, 12.399], [9.087, 5.544, 5.943], [8.923, 1.474, 10.452], [3.85, 4.76, 8.309], [1.533, 6.343, 12.201], [0.487, 6.693, 9.729], [5.353, 7.118, 10.384], [0.548, 7.25, 11.299], [6.465, 2.39, 7.091], [8.158, 2.572, 11.359], [10.097, 0.548, 11.141], [8.145, 6.606, 11.736], [4.112, 7.388, 17.893], [8.073, 5.661, 19.693], [4.627, 0.47, 21.909], [8.119, 1.732, 23.488], [9.702, 7.019, 20.087], [1.024, 5.826, 19.837], [10.142, 8.218, 18.52], [6.365, 2.883, 23.916], [6.924, 5.319, 16.456], [2.968, 3.71, 18.38], [9.865, 4.317, 22.385], [9.828, 9.792, 20.156], [4.627, 5.72, 21.903], [9.872, 0.441, 23.862], [1.116, 0.475, 21.904], [4.621, 6.979, 23.485], [7.727, 10.092, 17.912], [2.832, 10.1, 13.832], [9.875, 8.132, 23.915], [8.123, 8.448, 22.101], [4.624, 8.446, 22.096], [6.483, 4.518, 20.31], [6.589, 1.734, 19.8], [4.62, 1.732, 23.488], [4.722, 4.66, 18.139], [7.985, 0.336, 19.733], [9.602, 8.754, 16.663], [6.162, 0.049, 16.492], [1.856, 5.97, 15.617], [1.117, 1.732, 23.486], [0.933, 9.91, 18.132], [1.116, 3.199, 22.095], [1.118, 6.983, 23.481], [2.856, 10.094, 19.983], [6.392, 9.722, 20.312], [10.077, 3.392, 18.31], [6.376, 0.442, 23.859], [4.619, 3.194, 22.093], [2.869, 5.69, 23.847], [9.872, 9.569, 22.388], [8.115, 5.725, 21.904], [2.868, 4.313, 22.382], [8.117, 3.198, 22.097], [1.111, 5.723, 21.901], [4.766, 10.0, 18.069], [2.692, 4.692, 20.227], [4.561, 5.915, 15.7], [6.125, 3.32, 18.528], [1.13, 4.73, 18.166], [2.869, 8.13, 23.913], [4.188, 2.287, 19.135], [4.829, 0.535, 19.79], [9.936, 4.432, 20.179], [6.37, 5.69, 23.861], [2.959, 0.409, 16.59], [6.369, 8.132, 23.918], [2.93, 9.02, 17.899], [6.375, 9.565, 22.39], [8.127, 0.474, 21.906], [1.01, 0.563, 19.721], [9.387, 0.182, 16.626], [6.368, 4.317, 22.387], [6.692, 6.734, 18.604], [9.867, 2.884, 23.915], [2.869, 0.44, 23.855], [8.121, 6.98, 23.489], [2.868, 2.881, 23.913], [9.275, 6.286, 17.788], [6.126, 8.147, 16.399], [1.122, 8.449, 22.091], [9.866, 5.691, 23.857], [2.872, 9.565, 22.388], [0.484, 0.442, 15.378], [9.529, 1.382, 18.503], [0.292, 7.44, 15.076], [9.04, 6.122, 15.011], [2.985, 4.575, 13.547], [2.052, 10.225, 15.393], [8.684, 5.34, 16.382], [5.643, 6.772, 17.138], [6.872, 7.315, 12.491], [1.371, 2.319, 18.963], [7.027, 1.901, 13.996], [6.1, 4.568, 14.532], [5.279, 10.468, 14.68], [2.081, 8.627, 16.047], [2.957, 3.645, 16.332], [4.55, 6.536, 19.905], [8.094, 3.964, 18.484], [9.591, 3.801, 16.403], [3.112, 5.016, 15.302], [7.903, 0.503, 15.436]]}, "structure_after_r2SCAN": {"cell_angstrom": [10.5, 10.5, 29.0], "elements": "O O Si O O O O Si Si O O Si O O O Si O O Si Si Si O O Si O O O Si O O Si Si O O O O O Si Si O O O Si Si O O Si O O Si O O O O O O O O O Si O Si Si O O O O Si Si O O Si O Hf O Hf O Hf Hf O O Hf Hf O O O O Hf O O O O O O O Hf O Hf O Hf O Hf O O Hf O O Hf O O O Hf O Hf O O O O O Hf O O O Hf O O O O Hf Hf O Hf Hf Hf O O O Hf O O O O O Hf O O Ag O O V V V O O Ag Ag O O O Ag O O V O", "tags": "01110100010100111001001000001100110001001010111011101010000110101111011111221112112122221122211211111212211122222222111112111212122112122221122211111111111111111111", "positions_angstrom": [[2.293, 9.936, 7.058], [7.714, 0.495, 9.934], [5.244, 7.496, 11.962], [3.162, 4.997, 10.797], [10.026, 10.475, 7.263], [9.533, 7.171, 12.04], [7.614, 9.796, 5.954], [3.198, 8.731, 6.463], [0.568, 2.601, 8.531], [4.22, 1.08, 12.475], [9.346, 1.275, 5.166], [4.159, 10.172, 13.298], [1.461, 1.271, 8.538], [9.196, 4.045, 5.297], [6.032, 3.298, 12.586], [6.407, 6.074, 9.652], [0.931, 8.756, 11.62], [6.15, 9.936, 8.11], [1.002, 10.329, 7.957], [7.136, 3.832, 11.568], [3.392, 6.002, 7.34], [3.493, 7.612, 7.616], [8.058, 5.026, 12.189], [0.441, 7.893, 5.663], [5.853, 1.203, 6.148], [0.282, 7.858, 7.305], [1.754, 5.787, 7.406], [6.083, 5.442, 6.605], [7.828, 6.701, 10.15], [4.93, 0.311, 10.183], [0.398, 6.431, 8.115], [9.341, 2.633, 6.087], [6.422, 4.531, 10.234], [3.662, 2.579, 10.138], [2.081, 8.043, 5.391], [0.166, 2.857, 6.989], [4.703, 9.292, 5.982], [3.076, 3.982, 9.57], [6.062, 10.117, 6.493], [10.09, 9.16, 5.082], [0.994, 7.317, 18.642], [6.029, 2.026, 8.609], [2.918, 5.553, 12.276], [9.2, 10.286, 5.858], [0.802, 9.492, 9.303], [1.507, 3.751, 9.169], [0.904, 10.137, 10.786], [9.614, 5.577, 7.519], [5.736, 1.591, 17.018], [3.751, 1.158, 10.914], [9.7, 2.377, 9.346], [6.267, 6.156, 8.048], [4.196, 6.477, 12.675], [4.55, 5.86, 6.138], [2.293, 0.44, 10.954], [10.116, 6.56, 5.151], [7.469, 5.895, 5.832], [5.995, 3.833, 6.609], [8.076, 2.392, 7.066], [6.227, 0.557, 9.27], [4.689, 8.973, 12.32], [9.087, 5.544, 5.943], [8.92, 1.481, 10.444], [3.85, 4.76, 8.309], [1.507, 6.349, 12.181], [0.44, 6.682, 9.73], [5.288, 7.04, 10.381], [0.486, 7.23, 11.297], [6.465, 2.39, 7.091], [8.173, 2.587, 11.345], [10.086, 0.552, 11.133], [8.062, 6.582, 11.765], [3.645, 7.167, 17.773], [7.589, 5.406, 19.553], [4.137, 0.21, 21.761], [7.629, 1.472, 23.34], [9.211, 6.762, 19.926], [0.537, 5.59, 19.678], [9.599, 7.962, 18.332], [5.875, 2.623, 23.769], [6.485, 5.146, 16.306], [2.493, 3.436, 18.248], [9.375, 4.057, 22.238], [9.356, 9.539, 20.05], [4.136, 5.459, 21.756], [9.382, 0.181, 23.714], [0.626, 0.215, 21.756], [4.131, 6.719, 23.337], [7.449, 9.668, 17.819], [2.575, 9.999, 13.711], [9.385, 7.872, 23.767], [7.632, 8.188, 21.954], [4.134, 8.186, 21.948], [6.002, 4.261, 20.177], [6.114, 1.453, 19.704], [4.13, 1.472, 23.34], [4.254, 4.384, 18.013], [7.525, 0.063, 19.602], [9.252, 8.454, 16.407], [5.859, -0.267, 16.435], [1.408, 5.718, 15.439], [0.627, 1.472, 23.339], [0.392, 9.687, 17.952], [0.626, 2.939, 21.947], [0.628, 6.722, 23.334], [2.359, 9.848, 19.797], [5.921, 9.452, 20.161], [9.592, 3.15, 18.162], [5.886, 0.181, 23.712], [4.129, 2.933, 21.945], [2.379, 5.43, 23.699], [9.382, 9.309, 22.24], [7.625, 5.465, 21.757], [2.378, 4.052, 22.235], [7.627, 2.938, 21.949], [0.621, 5.463, 21.754], [4.324, 9.74, 17.913], [2.198, 4.42, 20.086], [4.112, 5.678, 15.644], [5.653, 3.041, 18.43], [0.655, 4.484, 18.024], [2.379, 7.87, 23.765], [3.722, 2.017, 18.992], [4.357, 0.256, 19.635], [9.457, 4.18, 20.033], [5.88, 5.43, 23.713], [2.476, 0.22, 16.525], [5.879, 7.871, 23.77], [2.448, 8.778, 17.753], [5.885, 9.305, 22.243], [7.637, 0.214, 21.758], [0.506, 0.314, 19.566], [9.1, -0.112, 16.485], [5.878, 4.056, 22.24], [6.22, 6.49, 18.486], [9.377, 2.623, 23.767], [2.379, 0.18, 23.707], [7.631, 6.719, 23.341], [2.378, 2.621, 23.765], [8.8, 6.04, 17.63], [5.686, 7.898, 16.285], [0.632, 8.189, 21.943], [9.376, 5.431, 23.709], [2.382, 9.305, 22.24], [0.111, 0.194, 15.163], [9.06, 1.147, 18.407], [-0.087, 7.248, 14.718], [8.643, 5.885, 14.859], [2.802, 4.426, 13.425], [1.705, 10.042, 15.235], [8.244, 5.102, 16.208], [5.185, 6.529, 17.022], [6.794, 7.339, 12.488], [0.901, 2.059, 18.799], [6.8, 1.787, 13.984], [5.746, 4.426, 14.368], [4.975, 10.233, 14.665], [1.713, 8.435, 15.858], [2.494, 3.38, 16.193], [3.969, 6.281, 19.76], [7.61, 3.726, 18.341], [9.125, 3.549, 16.259], [2.688, 4.773, 15.199], [7.574, 0.288, 15.38]]}, "run_times": ["melt and quench of 2 cells with the learned potential PET-MAD, 64 runs (164 atoms): 2,254 to 5,257 s each on 4 vCPUs (AMD EPYC, Intel Xeon).", "r²SCAN relaxation, 126 runs (164 atoms): 85 to 1,202 s each on 16 vCPUs (AMD EPYC, Intel Xeon).", "HSE06 single point, 4 runs (164 atoms): 884 to 1,703 s each on 16 vCPUs (Intel Xeon)."]}